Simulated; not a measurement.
{"formula": "Na5LiBr6", "space_group": "C2/m", "property": "relaxed structure and formation energy", "method": {"name": "r²SCAN+rVV10", "program": "dft"}, "notes": ["A learned potential took the relaxation's first steps, and DFT finished it. No distortion of lower symmetry was looked for, except any that an order of spins or orbitals brings, so the crystal may be unstable against one.", "The hull is built from a list of measured and predicted phases of these elements, in the same method. Most of those were relaxed by a learned potential and then loosely by DFT, which in a few left the potential's cell as it was.", "A label such as Na1 counts that element's sites, in the structure's order.", "The formation energy is relative to bcc Na, bcc Li and solid Br₂.", "Our list of phases has no other structure of this formula, so none was compared.", "The gap of a halide in r²SCAN+rVV10 is typically 25 to 35% too narrow, by our tests."], "structure": {"cell": {"a": 7.138, "b": 12.368, "c": 7.134, "beta": 109.47}, "sites": [["Na", "2a", 0, 0, 0], ["Na", "4g", 0, 0.3315, 0], ["Na", "4h", 0, 0.1664, 0.5], ["Li", "2d", 0, 0.5, 0.5], ["Br", "4i", 0.2593, 0, 0.7415], ["Br", "8j", 0.2429, 0.3385, 0.7444]], "relaxed_in": "r²SCAN+rVV10", "before_relaxation": {"source": "a calculated one from the Alexandria database", "space_group": "C2/m", "cell": {"a": 7.281, "b": 12.632, "c": 7.28, "beta": 109.51}, "sites": [["Na", "2a", 0, 0, 0], ["Na", "4g", 0, 0.3321, 0], ["Na", "4h", 0, 0.1664, 0.5], ["Li", "2d", 0, 0.5, 0.5], ["Br", "4i", 0.2606, 0, 0.7395], ["Br", "8j", 0.2426, 0.3389, 0.7445]]}}, "values": {"formation_energy_eV_per_atom": -1.782, "energy_above_hull_meV_per_atom": 7, "cohesive_energy_eV_per_atom": 3.13, "band_gap_eV": 5.07, "gap_is_direct": true, "least_direct_gap_eV": 5.07, "density_g_per_cm3": 3.36, "volume_Å3_per_atom": 24.74, "magnetic_order": "none", "dimensions_of_bonding": 3, "is_polar": false, "nearest_neighbours_Å": {"Li–Br": 2.81, "Na–Br": 2.91}, "neighbours": {"Na1": "6 Br (4 at 2.91 and 2 at 3.02 Å) [NaBr₆ octahedron, angles 87 to 93°]", "Na2": "6 Br (2 at 2.91, 2 at 2.93 and 2 at 2.98 Å) [NaBr₆ octahedron]", "Na3": "6 Br (4 at 2.92 and 2 at 2.93 Å) [NaBr₆ octahedron]", "Li": "6 Br (2 at 2.81 and 4 at 2.83 Å) [LiBr₆ octahedron]", "Br1": "1 Li at 2.81 Å and 5 Na (2 at 2.92, 2 at 2.93 and 1 at 3.02 Å)", "Br2": "1 Li at 2.83 Å and 5 Na at 2.91 to 2.98 Å"}, "lowest_mixture_of_other_formulas": [{"formula": "NaBr", "space_group": "Fm-3m", "share_of_atoms": 0.833, "formation_energy_eV_per_atom": -1.8, "structure_is_from": "the Materials Project"}, {"formula": "LiBr", "space_group": "Fm-3m", "share_of_atoms": 0.167, "formation_energy_eV_per_atom": -1.736, "structure_is_from": "the Materials Project"}], "energy_above_that_mixture_meV_per_atom": 7}, "notes_on_the_results": {"notes": ["Through their 6 Br, Na1 and Na2 each share edges with 10 Na and 2 Li, and corners with 4 Na (Na–Br–Na 176 to 177°) and 2 Li. Through its 6 Br, Na3 shares edges with 9 Na and 3 Li, and corners with 6 Na (Na–Br–Na 176 to 177°). Through its 6 Br, Li shares edges with 12 Na, and corners with 6 Na.", "The relaxed crystal is itself among the listed phases, one from Alexandria.", "No moments survive from a start with parallel spins.", "The band gap is direct, at Γ."], "on_the_method": {"known_error": "On compounds with a large volume per atom in our tests, it missed measured formation enthalpies by 0.06 eV per atom and volumes by 1.7% on average. Its competing phases and elements may have used any of our builds. Put on one zero, their energies agreed within 0.13 meV per atom in nine of ten, but about one magnetic run in fifty ended in another state."}}, "run_times": {"relaxation_and_ground_state": ["The learned potential PET-MAD, first guess at the structure, which DFT may not use (12 atoms): 11 s on 4 vCPUs (AMD EPYC).", "r²SCAN+rVV10 single point (12 atoms, 36 k-points, spin-polarised): 18 s on 4 vCPUs (Intel Xeon).", "r²SCAN+rVV10 single point (12 atoms, 135 k-points): 6 s on 16 vCPUs (Intel Xeon).", "r²SCAN+rVV10 relaxation (12 atoms, 36 k-points, 4 steps): 7 s on 16 vCPUs (Intel Xeon).", "r²SCAN+rVV10 single point with band energies (12 atoms, 36 k-points, bands at 78 k-points): 6 s on 16 vCPUs (Intel Xeon).", "r²SCAN+rVV10 single point with band energies (12 atoms, 36 k-points, bands at 11 k-points): 10 s on 4 vCPUs (Intel Xeon).", "Together these used 7.7 vCPU-minutes."]}}